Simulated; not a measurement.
{"formula": "BaPd3Si", "space_group": "Imma", "property": "electric field gradients and quadrupole couplings", "method": {"name": "r²SCAN", "program": "our DFT code", "known_error": "In our tests on 74 crystals, 83 quadrupole couplings of various elements lay typically 10% from the measured ones, and within 25% four times in five, though small ones can be far off."}, "notes": ["The gradients are for atoms at rest. Vzz is the tensor's principal value of largest size. A coupling is the size of eQVzz/h, for the isotope's tabulated quadrupole moment Q (Stone, IAEA, INDC(NDS)-0833, 2021). A site's number counts its element's sites in the structure's order."], "caution": "Some of these results are doubtful; see the notes after them.", "values": {"sites": {"Ba": {"Vzz_1e21_V_per_m2": -4.62, "asymmetry": 0.45, "Vzz_axis": "along b", "isotope": "137Ba", "quadrupole_coupling_size_MHz": 26.4, "highest_NQR_line_MHz": 13.6}, "Pd1": {"Vzz_1e21_V_per_m2": -10.4, "asymmetry": 0.35, "isotope": "105Pd", "quadrupole_coupling_size_MHz": 166, "highest_NQR_line_MHz": 48.5}, "Pd2": {"Vzz_1e21_V_per_m2": -10.3, "asymmetry": 0.28, "isotope": "105Pd", "quadrupole_coupling_size_MHz": 165, "highest_NQR_line_MHz": 48.6}, "Si": {"Vzz_1e21_V_per_m2": -4.45, "asymmetry": 0.05}}}, "structure": {"cell": {"a": 5.848, "b": 9.407, "c": 7.617}, "sites": [["Ba", "4e", 0, 0.25, 0.4371], ["Pd", "4e", 0, 0.25, 0.9081], ["Pd", "8g", 0.25, 0.5405, 0.25], ["Si", "4a", 0, 0, 0]], "relaxed_in": "r²SCAN", "starting_structure": "a calculated one from the Alexandria database"}, "ground_state": {"method": "r²SCAN", "program": "our DFT code", "energy_above_hull_meV_per_atom": 13, "magnetic_order": "none"}, "notes_on_the_results": {"notes": ["The gradient at Pd1 and Pd2 is what is left of large parts that cancel. In our repeats of gradients over 0.3 × 10²¹ V/m² that passed our other checks, our DFT code's and VASP's sizes differed by over a quarter at 3 of 36 sites of Pd and 12 of 55 of Pt.", "At Pd1, Pd2 and Si, a coarser mesh of k-points may change the gradient by up to a quarter, or by 0.04 × 10²¹ V/m² where it is small.", "The remaining notes are on the crystal's structure and ground state.", "The crystal lies 13 meV per atom above another structure of this formula, one built by analogy with a form of BaPd₃P, in space group I4_1md."]}, "run_times": {"this_property": ["Our DFT code, r²SCAN single point with electric field gradients, 2 runs (10 atoms): 16 s (1,008 k-points) and 29 s (2,025 k-points) on 16 vCPUs (AMD EPYC)."]}}